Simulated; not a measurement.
{"formula": "Na3TeF", "space_group": "Pm-3m", "property": "band gap under pressure", "method": {"name": "r²SCAN, from cells of slightly less and more volume with the shape and atoms relaxed, at 0 K", "program": "dft", "known_error": "In our tests of r²SCAN on nine mostly stiff crystals without moments, the gap's dE/d ln V was on average 1.0 eV from the measured one and its dE/dP 7 meV per GPa, though a soft crystal's error per GPa can be many times that."}, "notes": ["The slopes leave out spin–orbit coupling, which can change them.", "The remaining notes are on the crystal's structure and ground state.", "The gap in r²SCAN is typically 20 to 30% too narrow, by our tests."], "values": {"gap_slope_with_pressure_meV_per_GPa": 148, "gap_slope_with_log_volume_eV": -4.87, "least_direct_gap_slope_with_log_volume_eV": -4.99, "hydrostatic_bulk_modulus_GPa": 33.0}, "structure": {"cell": {"a": 4.668}, "sites": [["Na", "3c", 0, 0.5, 0.5], ["Te", "1a", 0, 0, 0], ["F", "1b", 0.5, 0.5, 0.5]], "relaxed_in": "r²SCAN", "starting_structure": "a calculated one from the Alexandria database"}, "ground_state": {"method": "r²SCAN", "program": "dft", "energy_above_hull_meV_per_atom": 0, "band_gap_eV": 3.02, "band_gap_with_spin_orbit_eV": 2.99, "magnetic_order": "none"}, "notes_on_the_results": {"notes": ["With 2% less and more volume (steps of 0.02 in ln V), and the shape and atoms relaxed, the pressure changes by +0.69 and −0.63 GPa, which is a bulk modulus of 33.0 GPa.", "The r²SCAN gap changes by +99 meV when squeezed and by −96 meV when stretched, so dE/d ln V is −4.87 eV and dE/dP is 147.7 meV per GPa.", "The least direct gap changes by +101 meV when squeezed and by −98 meV when stretched, so its dE/d ln V is −4.99 eV and its dE/dP is 151.2 meV per GPa."]}, "run_times": {"this_property": ["r²SCAN relaxation in a fixed cell, 3 runs (5 atoms, 500 k-points, 1 step): 8 to 9 s each on 4 vCPUs (Intel Xeon), summing to 26 s.", "r²SCAN single point with band energies, 3 runs (5 atoms, 5×5×5 k-mesh, bands at 19 k-points): 6 s each on 4 vCPUs (Intel Xeon), summing to 18 s.", "Together these used 2.9 vCPU-minutes."]}}